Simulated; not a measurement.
{"formula": "Ti5Nb2Au", "space_group": "I4/mmm", "property": "relaxed structure and formation energy", "method": {"name": "r²SCAN", "program": "our DFT code", "known_error": "On alloys and other crystals with few anions or none in our tests, it missed measured formation enthalpies by 0.05 eV per atom and volumes by 1.5% on average. Its competing phases and elements may have used any of our builds. Put on one zero, their energies agreed within 0.13 meV per atom in nine of ten, but about one magnetic run in fifty ended in another state."}, "notes": ["A learned potential took the relaxation's first steps, and DFT finished it. No distortion of lower symmetry was looked for, except any that an order of spins or orbitals brings, so the crystal may be unstable against one.", "The values with spin–orbit coupling rest on a further run, with no atom moved and the spins started along c. All the others leave it out. In our tests on six compounds, our DFT code and VASP differed by 0.01 eV per atom on average in the coupling's effect on the formation energy.", "The hull is built from a list of measured and predicted phases of these elements, in the same method. Most of those were relaxed by a learned potential and then loosely by DFT, which in a few left the potential's cell as it was.", "In our tests the cohesive energies of 22 transition metals missed by 0.4 eV per atom on average, and a compound carries its elements' errors in proportion.", "The states at the Fermi level are averaged over about 0.1 eV.", "A label such as Ti1 counts that element's sites, in the structure's order.", "The formation energy is relative to ω-Ti (lower in r²SCAN than its usual form), bcc Nb and fcc Au.", "Our list of phases has no other structure of this formula, so none was compared.", "r²SCAN can give a metal moments that are too large, or that the real one lacks, and can choose the wrong order."], "caution": "Some of these results are doubtful; see the notes after them.", "structure": {"cell": {"a": 6.499, "c": 6.447}, "sites": [["Ti", "2a", 0, 0, 0], ["Ti", "8f", 0.25, 0.25, 0.25], ["Nb", "4c", 0, 0.5, 0], ["Au", "2b", 0, 0, 0.5]], "relaxed_in": "r²SCAN", "before_relaxation": {"source": "a calculated one from the Alexandria database", "space_group": "I4/mmm", "cell": {"a": 6.479, "c": 6.519}, "sites": [["Ti", "2a", 0, 0, 0], ["Ti", "8f", 0.25, 0.25, 0.25], ["Nb", "4c", 0, 0.5, 0], ["Au", "2b", 0, 0, 0.5]]}}, "values": {"formation_energy_eV_per_atom": -0.1, "energy_above_hull_meV_per_atom": 93, "cohesive_energy_eV_per_atom": 5.06, "band_gap_eV": 0.0, "states_at_fermi_level_per_eV_per_atom": 1.11, "unenhanced_sommerfeld_coefficient_mJ_per_K2_per_mol_of_atoms": 2.61, "density_g_per_cm3": 7.59, "volume_Å3_per_atom": 17.02, "magnetic_order": "antiferromagnetic", "kind_of_order_is_decided_in_this_method": true, "net_moment_μB_per_formula_unit": 0.0, "formation_energy_with_spin_orbit_eV_per_atom": -0.117, "band_gap_with_spin_orbit_eV": 0.0, "states_at_fermi_level_with_spin_orbit_per_eV_per_atom": 1.1, "dimensions_of_bonding": 3, "is_polar": false, "nearest_neighbours_Å": {"Ti–Au": 2.81, "Ti–Nb": 2.81, "Ti–Ti": 2.81}, "neighbours": {"Ti1": "8 Ti at 2.81 Å, 2 Au at 3.22 Å and 4 Nb at 3.25 Å", "Ti2": "8 Ti (2 at 2.81, 2 at 3.22 and 4 at 3.25 Å), 4 Nb at 2.81 Å and 2 Au at 2.81 Å", "Nb": "10 Ti (8 at 2.81 and 2 at 3.25 Å), 2 Nb at 3.22 Å and 2 Au at 3.25 Å", "Au": "10 Ti (8 at 2.81 and 2 at 3.22 Å) and 4 Nb at 3.25 Å"}, "lowest_mixture_of_other_formulas": [{"formula": "Ti3Au", "space_group": "Pm-3n", "share_of_atoms": 0.5, "formation_energy_eV_per_atom": -0.387, "structure_is_from": "the Materials Project"}, {"formula": "Nb", "share_of_atoms": 0.25}, {"formula": "Ti", "share_of_atoms": 0.25}], "energy_above_that_mixture_meV_per_atom": 93}, "notes_on_the_results": {"notes": ["In its magnetic order, a distortion shifts atoms by up to 0.03 Å, which is averaged out in the structure that is given."]}, "run_times": {"relaxation_and_ground_state": ["The learned potential PET-MAD, first guess at the structure, which DFT may not use (8 atoms): 16 s on 4 vCPUs (AMD EPYC).", "Our DFT code, r²SCAN single point, 6 runs: from 17 s (8 atoms, 4×4×4 k-mesh, spin-polarised) to 84 s (8 atoms, 768 k-points, spin-polarised) on 4 vCPUs (Intel Xeon), summing to 4.1 min.", "Our DFT code, r²SCAN single point, 7 runs (spin-polarised): from 10 s (16 atoms, 128 k-points, light settings) to 96 s (16 atoms, 360 k-points) on 16 vCPUs, summing to 5.8 min.", "Our DFT code, r²SCAN relaxation, 3 runs (spin-polarised): from 18 s (8 atoms, 256 k-points, 5 steps) to 1.8 min (32 atoms, 64 k-points, 5 steps) on 16 vCPUs (Intel Xeon), summing to 3.3 min.", "Our DFT code, r²SCAN single point with band energies (32 atoms, 192 k-points, bands at 63 k-points, spin-polarised): 3.6 min on 16 vCPUs (Intel Xeon).", "Our DFT code, r²SCAN single point with density of states (32 atoms, 75 k-points, 600-point k-mesh for the density of states, spin-polarised): 76 s on 16 vCPUs (Intel Xeon).", "Our DFT code, r²SCAN+SOC single point with density of states (32 atoms, 75 k-points, 600-point k-mesh for the density of states): 6.5 min on 16 vCPUs (Intel Xeon).", "Together these used 5.8 vCPU-hours."]}}